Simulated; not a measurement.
{"step": "MoH(Cp)* → Mo(Cp)* + H*", "abbreviations": {"Cp": "cyclopentadienyl, C5H5"}, "face": "tetragonal MoSi₂(112)", "about": "Part of a network of reactions for the thermal atomic layer deposition of MoSi2 on itself. The slab was cut from the crystal at rev-vdW-DF2's lattice (a = 3.215, c = 7.867 Å), and is 8.3 Å thick, with its lowest 57% of atoms held and Si outermost. In rev-vdW-DF2 it had the lowest surface energy of 19 endings of 9 low-index faces that aren't polar, each in its smallest cell, at chemical potentials midway between those of the film's equilibria with its two neighbouring solids. In rev-vdW-DF2's tests of this slab with Cl, CO and an adatom, a finer k-mesh than the energies' moved an energy of adsorption by up to 0.02 eV (1.8%), a wider cell (where the site was the same) by 0.03 eV (2.3%), and more held layers by 0.09 eV (7.4%), where the percentages are of those energies' mean size. Its outer atoms shift off their symmetric places, in patterns that lie within 0.02 eV a cell of one another. The film is taken to be this form of the crystal, though it may grow in another, or be amorphous.", "method": "Plane-wave PAW DFT in our DFT code. rev-vdW-DF2 made the structures and vibrations, from starts that learned potentials proposed, and r²SCAN+rVV10, optB88-vdW and RPBE are single points on those structures. optB88-vdW is close kin to rev-vdW-DF2, so their agreement shows little, and RPBE has no dispersion, so it binds large fragments too weakly. A star marks what is adsorbed. Each fragment is alone in its cell on a clean face, where a film that grows is crowded and rough. Energies are electronic, with no zero-point energy unless they say so. The slab is Mo24Si60, with its lowest 48 atoms held, in a cell of 1.24 nm² by 25 Å, with a dipole correction. Its k-mesh is 2×2 shifted for structures and 3×3 for energies, which are extrapolated from a Gaussian smearing of 0.2 eV. Each energy had a search for lower electronic states. rev-vdW-DF2's also tested for a magnet, and the other methods have spin only where it found one. Wavenumbers are with the slab held still, so by the reduced mass the stretch of a bond to one of its atoms is too low, by up to about half where that atom is much the lighter. Reactants and products are each at their lowest found, and apart, from runs that aren't among those timed here. Atoms count as bonded within 1.22 times the sum of their covalent radii plus 0.1 Å, and hollows of different stacking aren't told apart.", "search": "The learned potential PET-MAD began 18 scans and 40 guesses with the bonds half made, and refined the lowest, which it also tried at 24 other places. Another learned potential climbed from 32 copies of the lowest tops. DFT tried 3 of the lowest paths, and a lower one may exist. Moves between sites and conformers are taken to be faster than the step. One calculator jumped between all these structures, which is the likely cause of any warning on its trajectory's energy.", "known_errors": ["Against 15 barriers of small molecules on Ru, Rh, Ir and NiAl, derived from measurements (three are those of functionals that match molecular beams, one of them RPBE), the mean absolute error was 0.41 eV (46% of the mean size) in rev-vdW-DF2, 0.50 (55%) in r²SCAN+rVV10, 0.35 (39%) in optB88-vdW and 0.16 (18%) in RPBE. On average rev-vdW-DF2 put the 7 from the gas 0.56 eV (77%) too low, the 5 splittings on the surface 0.29 eV (31%) too low and the 3 recombinations 0.28 eV (22%) too high. In rev-vdW-DF2, 29 differences between them of over 0.2 eV (0.87 on average) were 58% off, and 86% had the right sign. So rev-vdW-DF2 missed our pass mark (0.2 eV and 25%, with differences under 50% off and 85% right in sign). RPBE met it. Trends between faces are barely tested. No measured case had a halogen, a precursor or a large ligand, or was on Mo or a silicide.", "In all 26 whole reactions that were checked against tabulated enthalpies (of metal halides, carbonyls and RuO₄), all four methods put the way from the gaseous precursor to the film too far uphill, by a mean 1.6 to 1.9 eV a molecule (47% to 57% of the mean size). Their spread doesn't show this error, and how it's shared among the steps is unknown.", "A random 162 steps were searched again on PET-MAD alone, about three times as hard and from another seed. In rev-vdW-DF2 its top was over 0.1 eV lower (about 14% of a typical barrier) in 24, and that much higher in 11. Only 10 of the lower ones were converged saddles that lead to the products, and those were at most 0.5 eV lower.", "As a test of the program alone, VASP made r²SCAN+rVV10 single points on the same structures for 1099 steps of smaller fragments without spin. Its barriers differed from our DFT code's by a mean 0.004 eV (0.6% of their mean size), and by at most 0.03."], "outcome": "The top is a saddle that was converged on DFT's forces, with a negative curvature along its mode. DFT relaxations from its two sides gave the structures before and after it. Those could stop at 0.05 eV/Å, so either may be a shelf and no true minimum.", "top_above_the_reactants_eV": {"rev-vdW-DF2": 0.07, "r²SCAN+rVV10": 0.08, "optB88-vdW": 0.06, "RPBE": 0.07, "range": "0.02 eV, of values near zero (0.02 eV without RPBE)"}, "reaction_energy_eV": {"rev-vdW-DF2": -0.82, "r²SCAN+rVV10": -0.91, "optB88-vdW": -0.88, "RPBE": -0.92, "range": "0.10 eV, 11% of their mean size (0.09 eV without RPBE)", "signs": "agree"}, "rates": {"about": "By transition-state theory, at kT/h over the highest in free energy of the top and the two sides, with no tunnelling, diffusion or count of equivalent paths. Where two fragments meet, a constant is per site, and is to be multiplied by both coverages. The adsorbate's atoms vibrate harmonically on a rigid slab, with imaginary modes and those under 50 cm⁻¹ raised to that, which understates the entropy of what is loosely bound.", "°C": [200, 300, 400], "forward": {"rev-vdW-DF2_zero_point_change_to_the_top_eV": -0.04, "rev-vdW-DF2_prefactor_over_the_top_at_300_°C_per_s": "8.9e+12", "log10_rate_constant_per_s": {"rev-vdW-DF2": [12.6, 12.7, 12.8], "r²SCAN+rVV10": [12.5, 12.6, 12.7], "optB88-vdW": [12.7, 12.8, 12.9], "RPBE": [12.6, 12.8, 12.8], "range": [0.2, 0.2, 0.2], "range_without_RPBE": [0.2, 0.2, 0.2]}}, "backward": {"rev-vdW-DF2_zero_point_change_to_the_top_eV": -0.06, "rev-vdW-DF2_prefactor_over_the_top_at_300_°C_per_s": "8.0e+12", "log10_rate_constant_per_s": {"rev-vdW-DF2": [4.1, 5.7, 6.8], "r²SCAN+rVV10": [2.9, 4.7, 6.0], "optB88-vdW": [3.5, 5.2, 6.4], "RPBE": [3.0, 4.8, 6.0], "range": [1.2, 1.0, 0.8], "range_without_RPBE": [1.2, 1.0, 0.8]}}}, "in_rev-vdW-DF2": {"apart": {"MoH(Cp)*": "Mo to 2 Mo and 5 Si; H to 1 Mo", "Mo(Cp)*": "Mo to 2 Mo and 5 Si", "H*": "H to 1 Si"}, "along_the_path": {"before": {"eV_against_the_top_on_the_structures_mesh": -0.07, "parting_Mo1–H12_Å": 1.82, "bonded": "Mo to 2 Mo and 5 Si; H to 1 Mo"}, "top": {"eV_against_the_top_on_the_structures_mesh": 0.0, "parting_Mo1–H12_Å": 2.23, "bonded": "Mo to 2 Mo and 5 Si; H to 1 Mo"}, "after": {"eV_against_the_top_on_the_structures_mesh": -0.18, "parting_Mo1–H12_Å": 3.24, "bonded": "Mo to 2 Mo and 5 Si; H to 1 Mo"}}, "at_the_top": {"bonds_to_the_slab_Å": {"Mo1–Si(s)": [2.54, 2.57, 2.58, 2.61, 2.62], "Mo1–Mo(s)": [3.21, 3.32], "H12–Mo(s)": [1.78]}, "own_bonds_Å": {"Mo1–C2": 2.32, "Mo1–C4": 2.33, "C2–C4": 1.43, "Mo1–C6": 2.33, "C4–C6": 1.43, "Mo1–C8": 2.33, "C6–C8": 1.43, "Mo1–C10": 2.33, "C2–C10": 1.43, "C8–C10": 1.43}, "bader_charge_e": 0.04, "bader_charges_e": {"Mo1": 0.61, "C2": -0.13, "C4": -0.13, "C6": -0.12, "C8": -0.12, "C10": -0.13}, "work_function_eV": {"clean": 4.58, "with_it": 3.91}, "d_band_centre_of_the_bonded_atoms_when_clean_eV": -0.28, "largest_move_of_a_slab_atom_Å": 0.28, "wavenumbers_cm-1": "442i 56 68 81 155 192 205 347 361 374 462 585 587 795 808 811 815 823 884 885 985 990 1041 1042 1095 1240 1340 1344 1398 1403 1559 3123 3124 3137 3138 3146", "structure_Å": "Mo1 0.00 0.00 0.86; C2 -0.72 -1.00 2.82; H3 -1.37 -1.87 2.83; C4 0.71 -1.03 2.82; H5 1.33 -1.92 2.87; C6 1.18 0.32 2.84; H7 2.22 0.64 2.85; C8 0.05 1.18 2.87; H9 0.07 2.27 2.90; C10 -1.13 0.37 2.86; H11 -2.16 0.72 2.96; H12 -0.63 2.14 0.67; Si(s) 0.07 0.01 -1.72; Mo(s) 2.53 -0.77 -1.16; Mo(s) -0.69 2.46 -1.09; Si(s) 1.72 1.51 -0.31; Si(s) -1.56 -1.65 -0.45; Si(s) 0.90 -2.29 -0.02; Si(s) -2.26 0.77 -0.03"}}, "run_times": ["a search for a fragment's poses with the learned potential PET-MAD (96 atoms): 702 s on 16 vCPUs (AMD EPYC).", "a search for a step's saddles with the learned potential PET-MAD (96 atoms): 681 s on 16 vCPUs (Intel Xeon).", "rev-vdW-DF2 search for a saddle and its ends in our DFT code, with the learned potential PET-MAD choosing the steps, 2 runs (96 atoms): 345 to 745 s each on 16 vCPUs (AMD EPYC).", "rev-vdW-DF2 relaxation of a slab in our DFT code (84 atoms): 23 s on 16 vCPUs (AMD EPYC).", "rev-vdW-DF2 single point on a slab in our DFT code, with a search for lower electronic states, 3 runs (84 to 96 atoms): 16 to 204 s each on 16 vCPUs (AMD EPYC).", "r²SCAN+rVV10 single point on a slab in our DFT code, with a search for lower electronic states, 2 runs (84 to 96 atoms): 92 to 105 s each on 16 vCPUs (AMD EPYC).", "optB88-vdW single point on a slab in our DFT code, with a search for lower electronic states, 2 runs (84 to 96 atoms): 29 to 118 s each on 16 vCPUs (AMD EPYC, Intel Xeon).", "RPBE single point on a slab in our DFT code, with a search for lower electronic states, 2 runs (84 to 96 atoms): 41 to 101 s each on 16 vCPUs (AMD EPYC, Intel Xeon).", "searches for saddles and their ends with a learned potential, and not DFT (96 atoms): 9 s on one shared H100.", "rev-vdW-DF2 force constants of an adsorbate by finite differences in our DFT code, 2 runs (96 atoms): 454 to 489 s each on 16 vCPUs (AMD EPYC)."]}